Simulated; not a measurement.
{"formula": "Ta3N5", "space_group": "Cmcm", "property": "a dopant's or impurity's charge states, levels and formation energy", "of": {"defect": "Cl on N's site", "site": ["N", "8f", 0, 0.047, 0.1187]}, "series": ["Guests on N's site in Ta3N5 (Cmcm)", "Cl on N's site in different crystals"], "results": {"r²SCAN": {"method": {"name": "r²SCAN supercell at one k-point, searched from several starting structures in PBEsol, corrected for its size, and set against HSE06's band edges, with the energies of the states that are stable or nearly so from a larger supercell of 160 atoms", "program": "VASP 6.6.1 for the supercells and the alignment of the band edges, and our DFT code for the host's permittivities, gap in HSE06 and competing phases, with our own scripts for the search, the relaxations and the size correction", "known_error": "As it's run here, against 16 measured levels of s and p elements on a site (12 in Si or Ge), this method was 0.09 eV off on average, or 7% of the gap (34% at worst), where guessing mid-gap is 31% off. That passed our mark. It gave no value for 2 more. The tests of the method as it's run here weren't blind: the calculation, and our rules for which values count, were refined after results on those cases had been seen, though nothing was fitted to them. Formation energies were checked only for 8 interstitial 3d metals in Si, and were 0.43 eV (16%) from measured ones on average, and mostly too low.", "formation_energies": "They are VASP's, all lowered by 0.21 eV, which is our DFT code's difference from it on single points at a charge of +2, each with its own elements. That is because VASP's PAW files here are lighter."}, "values": {"host_band_gap_in_HSE06_eV": 2.27, "stable_charges": [2, 1, 0], "further_charges_may_be_stable": true, "transition_levels": [{"charges": "+2/+1", "rests_on": "a hydrogen-like model with r²SCAN's band mass", "above_valence_band_eV": 2.26, "below_conduction_band_eV": 0.01, "kind": "shallow donor"}, {"charges": "+1/0", "rests_on": "a hydrogen-like model with r²SCAN's band mass", "above_valence_band_eV": 2.27, "below_conduction_band_eV": 0.0, "kind": "shallow donor"}], "formation_energy_with_fermi_level_at_valence_band_top_eV": {"+2": -2.06, "+1": 0.2, "0": 2.47}, "formation_energy_with_fermi_level_in_mid_gap_eV": 0.22, "growth_for_these_energies": {"chemical_potentials_from_elements_at_0_K_eV": {"Cl": -1.56, "N": -0.98}, "in_equilibrium_with": ["solid Ta₃N₄ (structure from our own calculations)", "solid TaCl₅ from the Materials Project"]}}, "bader_charges": {"method": "Bader's partition of r²SCAN's density in our DFT code, on VASP's structures and spins, in units of e. They are usually much smaller than formal charges.", "by_the_cell's_charge": {"+2": {"guest": -0.67, "atom_that_it_replaces": -1.56, "nearest_neighbours": [{"element": "Ta", "count": 3, "mean_charge": 2.67, "in_the_perfect_crystal": 2.71}, {"element": "N", "count": 6, "mean_charge": -1.62, "in_the_perfect_crystal": -1.63}]}}}, "second_code": {"method": "Our DFT code repeated the stable states in r²SCAN as single points on VASP's structures and spins, with its own PAW files and its own energies of the elements. It then searched each for a lower electronic state, with the spin free and the atoms held. The structures, the band edges, any change in a larger supercell and any hydrogen-like estimate are taken from the first calculation, so those aren't checked.", "formation_energy_from_the_elements_in_mid_gap": {"dft_eV": -0.37, "difference_as_percent": -128.6}, "search_by_charge": {"+2": "It found no state more than 0.05 eV lower."}}}, "HSE06": {"method": {"name": "HSE06 supercell at one k-point, with the atoms relaxed from where r²SCAN left them after a search in PBEsol, and corrected for its size, with r²SCAN's changes of energy in a larger supercell of 160 atoms", "program": "Our DFT code, after the semilocal runs in VASP 6.6.1, with our own scripts for the search, the relaxations and the size correction", "known_error": "As it's run here, against 18 measured levels of s and p elements on a site (13 in Si or Ge), this method was 0.08 eV off on average, or 9% of the gap (36% at worst), and mostly too high, where guessing mid-gap is 32% off. That passed our mark. The tests of the method as it's run here weren't blind: the calculation, and our rules for which values count, were refined after results on those cases had been seen, though nothing was fitted to them."}, "values": {"host_band_gap_eV": 2.27, "stable_charges": [2, 1, 0], "further_charges_may_be_stable": true, "transition_levels": [{"charges": "+2/+1", "rests_on": "a hydrogen-like model with r²SCAN's band mass", "above_valence_band_eV": 2.26, "below_conduction_band_eV": 0.01, "kind": "shallow donor"}, {"charges": "+1/0", "rests_on": "a hydrogen-like model with r²SCAN's band mass", "above_valence_band_eV": 2.27, "below_conduction_band_eV": 0.0, "kind": "shallow donor"}]}}, "DD-RSH-CAM": {"method": {"name": "DD-RSH-CAM supercell at one k-point, with the atoms relaxed from where r²SCAN left them after a search in PBEsol, and corrected for its size, with r²SCAN's changes of energy in a larger supercell of 160 atoms", "program": "Our DFT code, after the semilocal runs in VASP 6.6.1, with our own scripts for the search, the relaxations and the size correction", "known_error": "As it's run here, against 16 measured levels of s and p elements on a site (13 in Si or Ge), this method was 0.10 eV off on average, or 10% of the gap (42% at worst), and mostly too high, where guessing mid-gap is 31% off. That passed our mark. It gave no value for 2 more. The tests of the method as it's run here weren't blind: the calculation, and our rules for which values count, were refined after results on those cases had been seen, though nothing was fitted to them."}, "values": {"host_band_gap_eV": 2.31, "stable_charges": [2, 1, 0], "further_charges_may_be_stable": true, "transition_levels": [{"charges": "+2/+1", "rests_on": "a hydrogen-like model with r²SCAN's band mass", "above_valence_band_eV": 2.3, "below_conduction_band_eV": 0.01, "kind": "shallow donor"}, {"charges": "+1/0", "rests_on": "a hydrogen-like model with r²SCAN's band mass", "above_valence_band_eV": 2.31, "below_conduction_band_eV": 0.0, "kind": "shallow donor"}]}}}, "formation_energy_from_the_elements_in_mid_gap": {"about": "The guest comes from its element at 0 K, and any atom that it replaces returns to its own, so no compound limits their chemical potentials. The Fermi level is in the middle of HSE06's gap, and each method has its own lowest charge there. The elements have r²SCAN's structures and magnetic orders in each method, but for weak moments and moves worth under 0.05 eV, and any change that r²SCAN found in a larger supercell is added in each. Unless it's noted otherwise, the r²SCAN and rev-vdW-DF2 values are VASP's, shifted by our DFT code's difference from it on single points in r²SCAN. The HSE06 value comes from the same code and supercells as its levels, with no dispersion forces. The rev-vdW-DF2 value comes from single points in VASP on r²SCAN's structures and spins, at each charge within 0.5 eV of the lowest in r²SCAN. HSE06's and rev-vdW-DF2's formation energies haven't been checked against measurements. The shift of VASP's values is 0.21 eV downwards.", "r²SCAN": {"program": "VASP, shifted towards our DFT code", "charge": 2, "energy_eV": -0.37}, "HSE06": {"program": "our DFT code", "charge": 2, "energy_eV": -0.52, "by_charge_with_fermi_level_at_valence_band_top_eV": {"+2": -2.79}}, "rev-vdW-DF2": {"program": "VASP, shifted towards our DFT code", "charge": 2, "energy_eV": -0.29}, "agreement": {"on_the_sign": "they agree", "spread_eV": 0.23, "spread_as_percent_of_the_mean_size": 58}}, "explaining_quantities": {"about": "These are for the first supercell, and the charges that came out stable, except those whose energy is only an estimate. Each functional relaxes from the last one's structure, and stops once it's predicted to gain under 8 meV more (16 in r²SCAN, after its first step), so distances may be a few hundredths of an Å off its own minimum, or still the last one's. One k-point can split bonds that should be equal, by as much as 6% for a soft centre in a narrow gap, and so a splitting of that size doesn't show a real distortion. A guest's move off its site may be false too. Orbitals are Kohn–Sham ones at the supercell's one k-point, which misses the band edges, and count from that functional's own valence-band top with no correction for the cell's charge, so they aren't transition levels. The nearest atoms needn't all be bonded.", "host_band_edges_on_r²SCAN's_structure_with_the_mean_potentials_aligned": {"r²SCAN": {"valence_band_top_eV": 0.0, "conduction_band_bottom_eV": 1.58}, "HSE06": {"valence_band_top_eV": -0.42, "conduction_band_bottom_eV": 1.85}}, "host_static_permittivity_in_r²SCAN_principal_values": [33.6, 38.1, 57.0], "r²SCAN": {"moments_and_shares": "within VASP's atomic spheres", "nearest_atoms_of_the_replaced_atom_Å": {"Ta": [1.95, 2.04, 2.05]}, "by_charge": {"+2": {"nearest_atoms_Å": {"Ta": [2.45, 2.45, 2.62], "N": [2.73, 2.76, 2.85, 2.86, 2.93, 2.95, 3.02]}, "guest_off_its_site_Å": 0.91, "largest_move_of_a_host_atom_Å": 0.38, "the_cell's_moment_μB": 0, "highest_filled_orbital": {"eV": -0.26, "percent_on_the_guest": 1}, "lowest_empty_orbital": {"eV": 2.01, "percent_on_the_guest": 0}}}}, "HSE06": {"moments_and_shares": "Hirshfeld's and Voronoi's, in our DFT code", "nearest_atoms_of_the_replaced_atom_Å": {"Ta": [1.95, 2.04, 2.04]}, "by_charge": {"+2": {"nearest_atoms_Å": {"Ta": [2.45, 2.46, 2.62], "N": [2.74, 2.77, 2.83, 2.84, 2.92, 2.95, 3.03]}, "guest_off_its_site_Å": 0.91, "largest_move_of_a_host_atom_Å": 0.37, "the_cell's_moment_μB": 0, "highest_filled_orbital": {"eV": -0.28, "percent_on_the_guest": 1}, "lowest_empty_orbital": {"eV": 2.73, "percent_on_the_guest": 1}}}}, "DD-RSH-CAM": {"moments_and_shares": "Hirshfeld's and Voronoi's, in our DFT code", "nearest_atoms_of_the_replaced_atom_Å": {"Ta": [1.95, 2.04, 2.04]}, "by_charge": {"+2": {"nearest_atoms_Å": {"Ta": [2.45, 2.46, 2.62], "N": [2.74, 2.77, 2.84, 2.84, 2.92, 2.95, 3.02]}, "guest_off_its_site_Å": 0.91, "largest_move_of_a_host_atom_Å": 0.38, "the_cell's_moment_μB": 0, "highest_filled_orbital": {"eV": -0.29, "percent_on_the_guest": 1}, "lowest_empty_orbital": {"eV": 2.77, "percent_on_the_guest": 1}}}}}, "structure": {"host": {"relaxed_in": "r²SCAN", "relaxed_by": "our DFT code", "cell": {"a": 3.872, "b": 10.262, "c": 10.298}, "sites": [["Ta", "4c", 0, 0.1966, 0.25], ["Ta", "8f", 0, 0.1334, 0.56], ["N", "4c", 0, 0.763, 0.25], ["N", "8f", 0, 0.047, 0.1187], ["N", "8f", 0, 0.3079, 0.0741]], "starting_structure": "a measured one from the Crystallography Open Database"}, "defect_in_r²SCAN": {"supercell_vectors_Å": [[0.0, -10.262, 0.0], [0.0, 0.0, 10.298], [-9.681, -5.131, 0.0]], "the_16_nearest_atoms_from_the_guest_by_charge_Å": {"+2": [["Ta", 0.91, -2.07, -0.94], ["Ta", 0.91, 1.82, 1.37], ["Ta", 0.87, 1.08, -2.23], ["N", 1.01, 0.18, 2.53], ["N", -1.1, -2.44, -0.69], ["N", 0.89, 2.63, -0.66], ["N", 0.97, -0.86, -2.55], ["N", -1.07, 2.44, 1.22], ["N", -1.08, 1.61, -2.23], ["N", -3.02, 0.11, -0.18], ["N", 0.88, -2.81, 1.14], ["Ta", -3.01, -1.76, -0.79], ["Ta", -1.04, 3.36, -0.78], ["Ta", -3.0, 1.67, 1.18], ["Ta", 0.9, -1.72, 3.09], ["N", 2.84, -2.34, -0.65]]}}}, "notes": {"on all the methods": ["Charges from +2 to 0 were calculated, in a supercell of 80 atoms whose images lie 10.3 Å apart. There, at one mean-value k-point, away from Γ, VASP relaxed 42 defect structures with PBEsol, and then, with r²SCAN, the best at each charge that the defect held. A relaxation stops, often at its first step in the second functional, once it is predicted to gain under 4 meV more in the first or 8 meV in the second (16 after its first step), and that gain is counted. One that runs out of steps may have up to 50 meV left. The size correction (after Kumagai and Oba) uses a static permittivity of 34 to 57 by axis. Of the structures in PBEsol, 4 began from random distortions on the reported site, at a charge of +2. Where PBEsol left other forms near the best there, the lowest few were relaxed in r²SCAN too. That stage found no clearly lower state that is counted. Each of three sites of N had its own search through the charges. The numbers here are for the site N2, on which the defect costs least in r²SCAN, to within 0.05 eV, at a charge of +2.", "No run was made at a negative charge, since the search stops where PBEsol shows no level of the defect's own for more electrons, so such a state isn't ruled out.", "The levels on the other sites are only for information, and are from r²SCAN's energies in the first supercell, counted from HSE06's valence-band top. On N3 it costs 0.93 eV more in mid-gap, and has (+2/0) at 1.90 eV. On N1 it costs 1.11 eV more in mid-gap, and has (+2/+1) shallow, about 0.014 eV from the conduction-band bottom by a hydrogen-like model; (+1/0) shallow, under 0.01 eV from the conduction-band bottom by a hydrogen-like model.", "Only the nearest neighbours are listed, so longer bonds may be left out.", "An element's sites are numbered in the order in which the structure lists them.", "Every value leaves out spin–orbit coupling, which in r²SCAN hardly changes the host's gap.", "The host was relaxed with its symmetry kept. On a coarser k-mesh that both codes took, VASP's gap with the supercell's PAW files differs from our DFT code's in HSE06 by −0.074 eV (−3.2%), and in DD-RSH-CAM by −0.147 eV (−6.4%). The conduction-band bottom is set by our DFT code's gap, so depths below it from VASP's cells would change by as much against VASP's own.", "DD-RSH-CAM's share of exact exchange comes from the electronic permittivity in r²SCAN, and wasn't made self-consistent. Fitted to the screening in the random-phase approximation on r²SCAN's bands, its inverse range is 1.43 Å⁻¹.", "The search can still miss a lower structure. In 91 settled defects of a random sample, twelve further random starting structures at each charge that they held lowered the least energy at some Fermi level by over 0.1 eV in 11, in r²SCAN's first supercell. The median of those falls was 0.4 eV (17% of the gap), and the largest 1.9 eV. Counting unstable charges too, 27 of 424 states fell by over 0.1 eV. This record's values include no such further random structures.", "To scale any error here, 0.1 eV is 4.4% of this crystal's gap in HSE06. The tests and other runs of ours that the methods' notes cite mostly used earlier builds of the programs."], "on r²SCAN": ["Aligned by the mean electrostatic potential, HSE06's valence-band top lies 0.42 eV below r²SCAN's, and its conduction-band bottom 0.26 eV above r²SCAN's, whose gap is 1.58 eV with the supercell's settings. Unless it is said below, a deep level stays put while those edges move, so its depth changes by that edge's shift.", "With r²SCAN, VASP also relaxed the states that are stable or nearly so in a larger supercell, of 160 atoms whose images lie 12.9 Å apart, and corrected them likewise. That changed their energies by −0.07 eV at +2. The results include those changes, while the structures are the first cell's. Any other charge takes the change of the nearest one that was repeated. Counting from the valence-band top, the first cell alone gave (+2/+1) shallow, about 0.014 eV from the conduction-band bottom by a hydrogen-like model; (+1/0) shallow, under 0.01 eV from the conduction-band bottom by a hydrogen-like model.", "The level (+2/+1) is shallow: no deeper state of its electron was found by a search that began in PBEsol, and a hydrogen-like model with a calculated band mass of 0.46 free-electron masses binds it by roughly 0.014 eV. The level (+1/0) is shallow: no deeper state of its electron was found by a search that began in PBEsol, and a hydrogen-like model with a calculated band mass of 0.46 free-electron masses binds it by under 0.01 eV.", "At a charge of +2, it has 3 Ta at 2.45 to 2.62 Å and 6 N at 2.73 to 2.95 Å, where N had 3 Ta at 1.95 to 2.05 Å and 4 N at 2.63 to 3.15 Å, and lies 0.9 Å off the site.", "By these energies the crystal can't form from N₂ at 1000 K and 1 bar (−1.03 eV for N), so the growth that needs the least of that gas is taken, whether or not it is the best.", "With the Fermi level less than 1.03 eV above the valence-band top its energy is below zero, so it would form until it had pushed the Fermi level back.", "The supercell's shape and volume were held, and the strain around this Cl reaches its images, so the formation energies may be too high or too low.", "The chemical potentials rest on energies at 0 K in r²SCAN, by our DFT code, of the elements, the host and any competing phases, each relaxed within its symmetry and searched for lower magnetic states in small cells. Those phases were picked from lists of known and predicted crystals by earlier calculations and learned potentials' estimates, so one may have been missed. Unmeasured cells that seem to be only the host with a little of the guest weren't counted.", "The potentials depend on a compound of which our lists have no measured structure. If it isn't really so stable, the defect would usually cost less.", "The potentials depend on a compound that is made of molecules, and is counted as a solid at 0 K. If it's a gas in a real growth, the defect's cost could differ by an eV or more."], "on HSE06": ["Our DFT code then relaxed the perfect cell and two of the defect's structures in HSE06, on the same lattice. The perfect cell's atoms moved by up to 0.01 Å, which gained 0.03 eV, and the defect's structures were given the same moves beforehand. The valence-band top and the gap of 2.27 eV are HSE06's by our DFT code for the crystal's own cell, whose atoms were relaxed likewise, but on a k-mesh and with its symmetry kept. That hardly changed the gap.", "At each structure's end our DFT code searched for a lower electronic state, with the net spin free. The atoms were held in that search, so it can miss a state that is lower only once they have moved. For the states that count it found none more than 0.03 eV lower.", "With r²SCAN, VASP also relaxed the states that are stable or nearly so in a larger supercell, of 160 atoms whose images lie 12.9 Å apart, and corrected them likewise. That changed their energies by −0.07 eV at +2. HSE06 wasn't run in that cell, and its energies at those charges are given the same changes. Any other charge takes the change of the nearest one that was repeated.", "As the Fermi level rises through the gap, the defect's charge goes from +2 to +1, then 0. (+2/+1) is shallow: no deeper state of its electron was found, and a hydrogen-like model with a calculated band mass of 0.46 free-electron masses binds it by roughly 0.014 eV. (+1/0) is shallow: no deeper state of its electron was found, and a hydrogen-like model with a calculated band mass of 0.46 free-electron masses binds it by under 0.01 eV. No negative state was found to be stable in the gap.", "Counting from the valence-band top, the study from r²SCAN's energies, in the same gap, has (+2/+1) shallow, about 0.014 eV from the conduction-band bottom by a hydrogen-like model; (+1/0) shallow, under 0.01 eV from the conduction-band bottom by a hydrogen-like model.", "At a charge of +2, it has 3 Ta at 2.45 to 2.62 Å and 6 N at 2.74 to 2.95 Å, where N had 3 Ta at 1.95 to 2.05 Å and 3 N at 2.61 to 2.72 Å, and lies 0.9 Å off the site.", "In HSE06 some of the charge is in a band at a charge of +1, so that state is left out.", "The defect's own relaxation in HSE06 gained 0.01 eV at +2.", "These further numbers aren't settled. A state at a charge of +1 isn't counted, since some of the charge is in a band. If it is counted, then by HSE06's own states, at +2 and +1, (+2/+1) lies 0.21 eV inside the conduction band. The energy of so spread an electron depends on the cell. At its one k-point, the perfect crystal's lowest empty level lies 0.55 eV above the conduction-band bottom, and the electron gains up to 0.13 eV by exchange with itself.", "A shallow level's depth isn't the hybrid's own, since the model takes the mass and permittivity that the study in r²SCAN used."], "on DD-RSH-CAM": ["Our DFT code then relaxed the perfect cell and two of the defect's structures in DD-RSH-CAM, on the same lattice. The perfect cell's atoms moved by up to 0.01 Å, which gained 0.04 eV, and the defect's structures were given the same moves beforehand. The valence-band top and the gap of 2.31 eV are DD-RSH-CAM's by our DFT code for the crystal's own cell, whose atoms were relaxed likewise, but on a k-mesh and with its symmetry kept. That widened the gap by 0.01 eV. DD-RSH-CAM's share of exact exchange falls from 100% at short range to 11% at long range, which is the inverse of the crystal's electronic permittivity, and is half way between at 0.3 Å. Where a band edge is made of d levels whose shell isn't full, DD-RSH-CAM's gap can be far too wide: by 1 to 3 eV in the monoxides from MnO to NiO (Liu et al., 2020, J. Phys.: Condens. Matter 32, 015502). In our tests it is 0.7 eV too wide in TiO₂, whose shell is empty, and in LiCoO₂, whose cobalt has no moment, it is 6.5 eV where HSE06 gives 4.2.", "At each structure's end our DFT code searched for a lower electronic state, with the net spin free. The atoms were held in that search, so it can miss a state that is lower only once they have moved. For the states that count it found none more than 0.03 eV lower.", "With r²SCAN, VASP also relaxed the states that are stable or nearly so in a larger supercell, of 160 atoms whose images lie 12.9 Å apart, and corrected them likewise. That changed their energies by −0.07 eV at +2. DD-RSH-CAM wasn't run in that cell, and its energies at those charges are given the same changes. Any other charge takes the change of the nearest one that was repeated.", "As the Fermi level rises through the gap, the defect's charge goes from +2 to +1, then 0. (+2/+1) is shallow: no deeper state of its electron was found, and a hydrogen-like model with a calculated band mass of 0.46 free-electron masses binds it by roughly 0.014 eV. (+1/0) is shallow: no deeper state of its electron was found, and a hydrogen-like model with a calculated band mass of 0.46 free-electron masses binds it by under 0.01 eV. No negative state was found to be stable in the gap.", "Counting from the valence-band top, the study from r²SCAN's energies, in HSE06's gap of 2.3 eV, has (+2/+1) shallow, about 0.014 eV from the conduction-band bottom by a hydrogen-like model; (+1/0) shallow, under 0.01 eV from the conduction-band bottom by a hydrogen-like model.", "At a charge of +2, it has 3 Ta at 2.45 to 2.62 Å and 6 N at 2.74 to 2.95 Å, where N had 3 Ta at 1.94 to 2.05 Å and 3 N at 2.61 to 2.72 Å, and lies 0.9 Å off the site.", "In DD-RSH-CAM some of the charge is in a band at a charge of +1, so that state is left out.", "The defect's own relaxation in DD-RSH-CAM gained 0.01 eV at +2.", "These further numbers aren't settled. A state at a charge of +1 isn't counted, since some of the charge is in a band. If it is counted, then by DD-RSH-CAM's own states, at +2 and +1, (+2/+1) lies 0.14 eV inside the conduction band. The energy of so spread an electron depends on the cell. At its one k-point, the perfect crystal's lowest empty level lies 0.55 eV above the conduction-band bottom, and the electron gains up to 0.19 eV by exchange with itself.", "A shallow level's depth isn't the hybrid's own, since the model takes the mass and permittivity that the study in r²SCAN used."]}, "run_times": ["HSE06 single point, with a search for lower states, in our DFT code (80 atoms): 618 s on 8 vCPUs (AMD EPYC).", "HSE06 relaxation, with a search for lower states, in our DFT code, 3 runs (80 atoms): 414 to 1,591 s each on 8 vCPUs (AMD EPYC, Intel Xeon).", "HSE06 band edges of the host in our DFT code (16 atoms): 33 s on 16 vCPUs (AMD EPYC).", "HSE06 relaxation of the host's own cell in our DFT code (16 atoms): 104 s on 8 vCPUs (AMD EPYC).", "HSE06 band edges of the host in our DFT code (16 atoms): 78 s on 8 vCPUs (AMD EPYC).", "DD-RSH-CAM single point, with a search for lower states, in our DFT code (80 atoms): 937 s on 8 vCPUs (AMD EPYC).", "DD-RSH-CAM relaxation, with a search for lower states, in our DFT code, 3 runs (80 atoms): 778 to 1,719 s each on 8 vCPUs (AMD EPYC, Intel Xeon).", "DD-RSH-CAM band edges of the host in our DFT code (16 atoms): 43 s on 16 vCPUs (AMD EPYC).", "DD-RSH-CAM relaxation of the host's own cell in our DFT code (16 atoms): 138 s on 8 vCPUs (AMD EPYC).", "DD-RSH-CAM band edges of the host in our DFT code (16 atoms): 245 s on 8 vCPUs (Intel Xeon).", "HSE06 single point of a reference in our DFT code, 2 runs (2 atoms): 6 to 8 s each on 8 vCPUs (AMD EPYC).", "r²SCAN single point, with a search for lower states, in our DFT code, 2 runs (80 atoms): 58 to 91 s each on 8 vCPUs (AMD EPYC).", "r²SCAN single point of a reference in our DFT code, 2 runs (2 atoms): 3 to 5 s each on 8 vCPUs (AMD EPYC)."]}